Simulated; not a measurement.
{"formula": "Ca4BiNTe", "space_group": "Cmcm", "property": "surface energy and band edges", "of": {"face": "(1 0 1)", "termination": "Ca4BiNTe, with Ca4BiNTe at 2.39 Å beneath it as cut"}, "method": {"name": "r²SCAN+rVV10 on a slab, with HSE06 for the band edges that are marked so", "program": "dft", "known_error": "In our tests on ten faces, ionisation energies were on average 0.4 eV off in HSE06 and 0.8 in r²SCAN, and up to 1.1 and 1.7 too low (MgO), and seven faces' affinities 0.3 and 0.4 eV off on average, and up to 0.9 and 1.2; the surface energy is untested."}, "notes": ["The band edges are the crystal's own, and leave out the face's states in the gap.", "The cut breaks 7.8 Ca–Bi (3.32 to 3.39 Å), 7.8 Ca–Te (3.31 to 3.39 Å) and 2.6 Ca–N (2.39 Å) bonds per nm², for the two new faces together.", "The slab is bare and stoichiometric. A learned potential (PET-OMat) chose its cut and starting positions, from which r²SCAN+rVV10 relaxed it, with its middle held. A reconstruction may have been missed.", "The remaining notes are on the crystal's structure and ground state.", "Without spin–orbit coupling, the gap in r²SCAN+rVV10 of a compound of Pb, Bi or Po can be far wider than the real one, as it is in PbTe and Bi₂Te₃.", "With spin–orbit coupling a gap in r²SCAN+rVV10 is usually too narrow, so it needn't be nearer the real one than the gap without."], "caution": "Some of these results are doubtful; see the notes after them.", "structure": {"cell": {"a": 6.768, "b": 15.988, "c": 6.774}, "sites": [["Ca", "4c", 0, 0.0943, 0.25], ["Ca", "4c", 0, 0.4029, 0.25], ["Ca", "8d", 0.25, 0.25, 0], ["Bi", "4c", 0, 0.8936, 0.25], ["N", "4c", 0, 0.2515, 0.25], ["Te", "4c", 0, 0.6067, 0.25]], "relaxed_in": "r²SCAN+rVV10", "starting_structure": "a calculated one from the Alexandria database", "slab": {"atoms": 112, "thickness_A": 19.2, "surface_cell": {"a": 9.58, "b": 15.99, "gamma": 90.0}}}, "values": {"surface_energy_J_per_m2": 0.91, "ionisation_energy_eV": 3.62, "electron_affinity_eV": 2.67, "ionisation_energy_hse06_eV": 3.74, "electron_affinity_hse06_eV": 2.43, "gap_at_face_eV": 0.78, "filled_surface_states_above_valence_top_eV": 0.17, "tensile_surface_stress_averaged_over_directions_N_per_m": 0.6, "outer_atoms_move_out_from_slab_middle_A": {"Ca": {"least": -0.3, "greatest": 0.1}, "Bi": 0.01, "N": -0.09, "Te": -0.1}}, "ground_state": {"method": "r²SCAN+rVV10", "program": "dft", "energy_above_hull_meV_per_atom": 28, "magnetic_order": "none"}, "notes_on_the_results": {"notes": ["The gap at the face isn't converged with thickness: a thinner slab's is at most 0.26 eV.", "The values leave out spin–orbit coupling, which takes the crystal's gap from 0.95 to 0.57 eV, and can move both band edges."]}, "run_times": {"this_property": ["The learned potential PET-OMat, first guess at the structure, which DFT may not use (14 atoms): 8 s on 4 vCPUs (AMD EPYC).", "The learned potential PET-OMat, screening and relaxations of candidate slabs, 4 runs: from 8 s (at most 128 atoms) to 4.0 min (at most 128 atoms, 14 faces) on 16 vCPUs, summing to 6.3 min.", "r²SCAN+rVV10 relaxation in a fixed cell, 5 runs (cell with vacuum): from 29 s (42 atoms, 16 k-points, 2 steps) to 8.3 min (140 atoms, 4 k-points, 5 steps) on 16 vCPUs, summing to 15 min.", "r²SCAN+rVV10 relaxation in a fixed cell (210 atoms, 4 k-points, cell with vacuum, 6 steps): 6.2 min on 32 vCPUs (Intel Xeon).", "r²SCAN+rVV10 single point, 9 runs: from 15 s (14 atoms, 5×5×5 k-mesh) to 8.6 min (210 atoms, 4 k-points, cell with vacuum) on 16 vCPUs (Intel Xeon), summing to 22 min.", "r²SCAN+rVV10 single point, 2 runs: 29 s (14 atoms, 90 k-points) and 30 s (28 atoms, 9 k-points, cell with vacuum) on 4 vCPUs (Intel Xeon).", "r²SCAN+rVV10 single point with band energies, 3 runs (cell with vacuum): from 91 s (42 atoms, 25 k-points, bands at 16 k-points) to 30 min (210 atoms, 4 k-points, bands at 9 k-points) on 16 vCPUs (Intel Xeon), summing to 36 min.", "r²SCAN+rVV10 single point with band energies, 2 runs (14 atoms, bands at 1 k-point): 18 s (48 k-points) and 18 s (75 k-points) on 4 vCPUs (Intel Xeon).", "HSE06 single point with band energies (14 atoms, 48 k-points, bands at 2 k-points): 27 s on 16 vCPUs (AMD EPYC).", "HSE06 single point, 2 runs (cell with vacuum): 97 s (28 atoms, 9 k-points) and 8.2 min (70 atoms, 4 k-points) on 16 vCPUs (Intel Xeon).", "Together these used 27 vCPU-hours.", "These runs were for 3 cuts of its faces together."]}}